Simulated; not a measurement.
{"formula": "Sr3GeO5", "space_group": "P4/ncc", "property": "point defect", "of": {"defect": "Cl on O's site", "site": ["O", "4c", 0.25, 0.25, 0.2921]}, "method": {"name": "HSE06 supercell at one k-point, with the atoms held where r²SCAN left them after a search in PBEsol, and corrected for its size", "program": "VASP 6.6.1, with our DFT code for the band gap and the permittivities, and pydefect 0.10.1 for the correction"}, "notes": ["Charges from +1 to −1 were calculated, in a supercell of 72 atoms whose images lie 10.0 Å apart. There, at one mean-value k-point, away from Γ, VASP relaxed twelve defect structures with PBEsol, and then, with r²SCAN, the best at each charge that the defect held. A relaxation stops, often at its first step in the second functional, once it is predicted to gain under 4 meV more in the first or 8 meV in the second, and that gain is counted. One that runs out of steps may have up to 50 meV left. The size correction (after Kumagai and Oba) uses a static permittivity of 11.0 to 14.0 by axis. Of two sites it is on the one that is lowest at a charge of +1, by 2.70 eV in PBEsol. Its other charges were started only there, and on another site its levels may differ.", "Only the nearest neighbours are listed, so longer bonds may be left out.", "The remaining notes are on the crystal's structure and ground state.", "The gap in r²SCAN is typically 20 to 30% too narrow, by our tests."], "caution": "Some of these results are doubtful; see the notes after them.", "values": {"host_band_gap_eV": 4.62, "stable_charges": null, "transition_levels": [{"charges": "+1/-1", "above_valence_band_eV": null, "below_conduction_band_eV": null}]}, "structure": {"origin_choice": 2, "cell": {"a": 7.074, "c": 11.116}, "sites": [["Sr", "4c", 0.25, 0.25, 0.0114], ["Sr", "8f", 0.0558, 0.9442, 0.25], ["Ge", "4b", 0.75, 0.25, 0], ["O", "4c", 0.25, 0.25, 0.2921], ["O", "16g", 0.0755, 0.663, 0.4023]], "relaxed_in": "r²SCAN", "starting_structure": "a calculated one from the Alexandria database"}, "ground_state": {"method": "r²SCAN", "program": "our DFT code", "energy_above_hull_meV_per_atom": 6, "magnetic_order": "none"}, "notes_on_the_results": {"notes": ["VASP then ran HSE06 on three of the defect's structures and on the perfect cell, with the atoms held. Those are the states that were stable in r²SCAN or might become so, and the hybrid hasn't tested any other charge. The valence-band top is the perfect cell's highest level, moved by r²SCAN's step from its k-point to the true top, and the gap of 4.6 eV is HSE06's by our DFT code.", "The study in r²SCAN has these doubts. At a charge of −1, but for the move of the conduction-band bottom to HSE06's, electrons are bound hardly more deeply than in the perfect crystal, if at all, and may lie on the host. So that charge isn't counted. Whether a charge more negative than +1 is stable isn't known, since that turns on an energy that this method can't give. The hybrid ran only on its structures, so a level beside a charge of −1 isn't settled here either.", "As the Fermi level rises through the gap, the defect's charge seems to go from +1 to −1. (+1/−1) isn't settled, and came out 4.17 eV above the valence-band top and 0.46 eV below the conduction-band bottom. It takes more than one electron at once (negative U), and there the charge 0 lies 0.42 eV higher.", "Counting from the valence-band top, the study from r²SCAN's energies, in the same gap, has (+1/−1) at 4.10 eV. Not all of that study's levels are settled.", "At a charge of +1, it has 6 Sr at 2.81 to 3.31 Å and 8 O at 3.23 to 3.38 Å, where O had 6 Sr at 2.44 to 3.12 Å and 8 O at 3.22 to 3.40 Å. At a charge of −1, it has 6 Sr at 2.85 to 3.29 Å and 7 O at 3.19 to 3.42 Å, where O had 6 Sr at 2.44 to 3.12 Å and 7 O at 3.22 to 3.40 Å, and 2 O atoms have moved 0.6 to 0.8 Å off their sites.", "At a charge of −1 the extra electrons spread widely from each of the search's usual starting structures that settled in PBEsol, whose conduction band lies too low. So four distorted starting structures were relaxed again at a k-point where that band lies 0.88 eV higher. The lowest structure that kept those electrons localised was relaxed in r²SCAN at the usual k-point, and kept them there too.", "HSE06 often makes so wide a gap too narrow, by a few tenths of an eV or, in the widest, by over 2 eV, so levels may lie further from one edge or both than is given, and one just inside the true gap may be missed."], "on_the_method": {"known_error": "Twenty donors' levels were 0.13 eV from measured ones on average, but the eight deeper than 0.1 eV were 0.3 off and the worst 1.2."}}, "run_times": {"this_property": ["Our DFT code, r²SCAN single point (36 atoms, 16 k-points): 12 s on 4 vCPUs (Intel Xeon).", "Our DFT code, HSE06 single point with band energies (36 atoms, 18 k-points, bands at 1 k-point): 2.5 min on 16 vCPUs (Intel Xeon).", "Our DFT code, r²SCAN single point with band energies (36 atoms, 32 k-points, bands at 4 k-points): 21 s on 4 vCPUs (Intel Xeon).", "Our DFT code, r²SCAN DFPT Γ-point phonons, permittivity and Born charges with their ground state (36 atoms, 16 k-points, further k-points of its own for the field's response): 1.8 min on 16 vCPUs (AMD EPYC).", "pydefect, finite-size charge corrections, 14 runs: 2 to 3 s each on 4 vCPUs, summing to 29 s.", "Its runs, timed or not, include those on the perfect crystal, and the semilocal search for the defect's structures."]}}